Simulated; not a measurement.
{"formula": "VMo2CoP4", "space_group": "P-3m1", "property": "magnetic ordering temperature, exchange couplings and magnons", "method": {"name": "r²SCAN linear response, with a classical Monte Carlo", "program": "The DFT code and UppASD 6.0.2"}, "notes": ["The spins are turned slightly, with all the electrons free to relax, and the energy is mapped on E = −Σ J e·e over pairs of unit vectors, so a positive J favours parallel spins.", "The response is on a k-mesh of 432 points, with 172 empty bands and a smearing of 0.1 eV.", "The model leaves out anisotropy, which can hold a collinear order against a small gain.", "The Curie–Weiss temperature is much rougher than an ordering temperature, and can have the wrong sign where couplings compete.", "A coupling's neighbours are the number of such pairs that an atom of its first site has, on average.", "The remaining notes are on the crystal's structure and ground state.", "r²SCAN puts the magnetic metals Cr, Fe and Co too low in energy beside many of their compounds, so one that has been made can seem unstable, most of all where that element is among its competing phases.", "r²SCAN can give a metal moments that are too large, or that the real one lacks, and can choose the wrong order."], "caution": "Some of these results are doubtful; see the notes after them.", "structure": {"cell": {"a": 3.259, "c": 11.813}, "sites": [["V", "1a", 0, 0, 0], ["Mo", "2c", 0, 0, 0.2641], ["Co", "1b", 0, 0, 0.5], ["P", "2d", "1/3", "2/3", 0.1287], ["P", "2d", "1/3", "2/3", 0.3965]], "relaxed_in": "r²SCAN", "starting_structure": "a calculated one from the Open Quantum Materials Database"}, "values": {"neel_temperature_K": null, "mean_field_temperature_K": null, "curie_weiss_temperature_K": -391, "model_keeps_the_order": false, "magnon_bandwidth_meV": null, "mean_spins_with_what_they_induce_μB": {"V": 0.92}, "chief_couplings": [{"pair": "V–V", "distance_Å": 3.26, "neighbours": 4, "spins": "opposed", "J_meV": -13.9}, {"pair": "V–V", "distance_Å": 3.26, "neighbours": 2, "spins": "parallel", "J_meV": -9.2}, {"pair": "V–V", "distance_Å": 6.52, "neighbours": 4, "spins": "parallel", "J_meV": -2.9}, {"pair": "V–V", "distance_Å": 6.52, "neighbours": 2, "spins": "parallel", "J_meV": -1.1}, {"pair": "V–V", "distance_Å": 8.62, "neighbours": 4, "spins": "opposed", "J_meV": -1.6}, {"pair": "V–V", "distance_Å": 8.62, "neighbours": 8, "spins": "half opposed", "J_meV": -1.0}, {"pair": "V–V", "distance_Å": 9.78, "neighbours": 2, "spins": "parallel", "J_meV": 1.3}, {"pair": "V–V", "distance_Å": 9.78, "neighbours": 4, "spins": "opposed", "J_meV": -0.9}, {"pair": "V–V", "distance_Å": 12.25, "neighbours": 4, "spins": "opposed", "J_meV": -0.18}, {"pair": "V–V", "distance_Å": 12.25, "neighbours": 8, "spins": "half opposed", "J_meV": -0.03}]}, "ground_state": {"method": "r²SCAN", "program": "dft", "energy_above_hull_meV_per_atom": 14, "magnetic_order": "antiferromagnetic"}, "notes_on_the_results": {"notes": ["With all its spins parallel, the crystal lies 25 meV per spin above this order in r²SCAN, which is far less than in the model. So its spins don't follow the model, and none of these values can be relied on.", "In this calculation it is a metal. The moment on Co (0.13 μB) counts as induced, and not as a spin.", "All of one atom's couplings add up to: V +33.2 meV. In such a sum each counts as positive where it favours this order. The model fades them out between 7 and 14 Å, and each sum is of the faded ones, though the chief couplings are given whole. Pairs that the crystal's symmetry relates have different couplings in this order, which no Heisenberg model on a rigid lattice would give. The couplings are therefore averaged, and then add up to: V +14.4 meV. In the model, parallel spins lie 58 meV per spin above this order, with the structure held.", "Cooled in UppASD, the model ends in a spiral or canted state, 18 meV per spin below this order. That gain is 71.3% of the cooled state's energy. In that state the V–V pairs at 3.26 Å that are parallel in this order have a mean cosine of −0.50, and the V–V pairs at 3.26 Å that are opposed in this order have a mean cosine of −0.50. That is for the averaged couplings. With those that were calculated, a small turn lowers this order's energy markedly, so a canted state or another order may lie lower.", "In a classical Monte Carlo (UppASD) the cooled state orders at 93 K, against 194 K in mean field. Since that state isn't the collinear order that was calculated, neither of its temperatures is given as a value. Couplings from small turns may not hold so far from the calculated order, so they suggest only that turning some spins would lower it. In one direction its order has next to no stiffness, since its layers or chains are hardly coupled or since couplings cancel, and a lone layer or chain of such spins never quite orders. So the Monte Carlo's figure is only an estimate: the temperature at which the order spreads across the finite sample that was simulated, or across one of its layers. Whether and where the real crystal orders would depend on its anisotropy and on quantum fluctuations, which are left out. In at least one direction its spins are joined only by pairs over 10.5 Å apart, whose couplings the model mostly or wholly fades out, so the metal's own may be stronger."]}, "run_times": {"this_property": ["r²SCAN single point (16 atoms, 70 k-points, spin-polarised, light settings): 20 s on 4 vCPUs (AMD EPYC).", "r²SCAN single point with exchange couplings (16 atoms, 432 k-points, spin-polarised): 33 min on 16 vCPUs (AMD EPYC).", "UppASD, classical Heisenberg Monte Carlo temperature scan with the model's ground state (2 spins and 98 couplings per cell, supercells of some thousands of spins): 76 s on 16 vCPUs (AMD EPYC).", "Together these used 9.3 vCPU-hours."]}}